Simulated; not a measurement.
{"formula": "CsGdZnS3", "space_group": "Cmcm", "property": "magnetic ordering temperature, exchange couplings and magnons", "method": {"name": "r²SCAN+rVV10 fit to collinear orders' energies, with a classical Monte Carlo", "program": "The DFT code and UppASD 6.0.2", "known_error": "Our tests had too few crystals with such spins to give its error."}, "notes": ["The couplings are from the energies of collinear orders, with the relaxed crystal held. 12 runs were made, in cells of up to 24 atoms. The k-meshes have 16 to 48 points.", "The Curie–Weiss temperature is much rougher than an ordering temperature, and can have the wrong sign where couplings compete.", "A coupling's neighbours are the number of such pairs that an atom of its first site has, on average.", "With the same couplings, quantum spins S would have mean-field and Curie–Weiss temperatures (S + 1)/S times as large as these classical ones.", "The model leaves out the spins' dipolar energy, which matters where they order at a few kelvin.", "The remaining notes are on the crystal's structure and ground state.", "The gap in r²SCAN+rVV10 is typically 20 to 30% too narrow, by our tests.", "r²SCAN+rVV10 can choose the wrong magnetic order, or give one to a crystal that really has none."], "caution": "Some of these results are doubtful; see the notes after them.", "structure": {"cell": {"a": 4.021, "b": 15.247, "c": 10.623}, "sites": [["Cs", "4c", 0, 0.2613, 0.25], ["Gd", "4a", 0, 0, 0], ["Zn", "4c", 0, 0.5412, 0.25], ["S", "4c", 0, 0.9499, 0.25], ["S", "8f", 0, 0.3832, 0.5626]], "relaxed_in": "r²SCAN+rVV10", "starting_structure": "a calculated one, made by putting other elements into a structure from the Materials Project or the Crystallography Open Database and relaxing it with the learned potential PET-OMat"}, "values": {"neel_temperature_K": 4.1, "mean_field_temperature_K": 9.9, "curie_weiss_temperature_K": -9.8, "model_keeps_the_order": true, "magnon_bandwidth_meV": 0.73, "fastest_magnon_speed_km_per_s": 0.39, "mean_spins_with_what_they_induce_μB": {"Gd": 7.0}, "chief_couplings": [{"pair": "Gd–Gd", "distance_Å": 4.02, "neighbours": 2, "spins": "opposed", "J_meV": -0.7}, {"pair": "Gd–Gd", "distance_Å": 5.31, "neighbours": 2, "spins": "opposed", "J_meV": -0.57}, {"pair": "Gd–Gd", "distance_Å": 6.66, "neighbours": 4, "spins": "parallel", "J_meV": 0.0}, {"pair": "Gd–Gd", "distance_Å": 7.88, "neighbours": 4, "spins": "half opposed", "J_meV": 0.0}]}, "ground_state": {"method": "r²SCAN+rVV10", "program": "dft", "energy_above_hull_meV_per_atom": 0, "magnetic_order": "antiferromagnetic"}, "notes_on_the_results": {"notes": ["They are fitted to E = −Σ J e·e over pairs of unit vectors, so a positive J favours parallel spins. There are 4 couplings, out to 7.9 Å, which take in those of longer bonds. The model lacks a coupling between spins two steps apart along a row of neighbours, at 8.0 Å, which no order in a merely doubled cell can show. The fit misses the energies by 0.00 meV per spin, where those energies span 2.5 meV per spin.", "All of one atom's couplings add up to: Gd +2.55 meV. In such a sum each counts as positive where it favours this order. In the model, parallel spins lie 2.5 meV per spin above this order, with the structure held.", "In the model this order is stable against every small turn, so no spiral, canting or other order lies lower. But the coupling that the model lacks, two steps along a row, can turn such an order into a spiral, and usually lowers the ordering temperature. So a spiral isn't ruled out for the crystal.", "In one direction its order has next to no stiffness, since its layers or chains are hardly coupled or since couplings cancel, and a lone layer or chain of such spins never quite orders. So the Monte Carlo's figure is only an estimate: the temperature at which the order spreads across the finite sample that was simulated, or across one of its layers. Whether and where the real crystal orders would depend on its anisotropy and on quantum fluctuations, which are left out.", "The magnons are from linear spin-wave theory without anisotropy. The long waves' speed in the slowest direction couldn't be settled."]}, "run_times": {"this_property": ["r²SCAN+rVV10 single point, 11 runs (spin-polarised): from 7 s (24 atoms, 16 k-points) to 27 s (24 atoms, 24 k-points) on 16 vCPUs, summing to 2.7 min.", "r²SCAN+rVV10 single point (12 atoms, 48 k-points, spin-polarised): 26 s on 4 vCPUs (Intel Xeon).", "UppASD, classical Heisenberg Monte Carlo temperature scan with the model's ground state and spin waves (4 spins and 24 couplings per cell, supercells of some thousands of spins): 49 s on 16 vCPUs (Intel Xeon).", "Together these used 57 vCPU-minutes."]}}